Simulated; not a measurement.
{"formula": "Sr3Ca5Te8", "space_group": "R-3m", "property": "refractive index and optical absorption", "method": {"name": "r²SCAN+rVV10 by independent particles, moved to HSE06's gap, without excitons, local fields, phonons or spin–orbit coupling", "program": "dft", "known_error": "In our tests on 54 crystals with direct gaps over 1.2 eV, it missed the refractive index measured below the gap by 3% on average, while Abbe numbers were about a quarter too high, and absorption near the edge was often only half the measured."}, "notes": ["If p, d or f levels of Te form a band edge, spin–orbit coupling mixes them, which can brighten a weak or forbidden transition, though not one that parity forbids.", "The onsets share the error of HSE06's gap. In our tests on 150 semiconductors to which it gave 1 to 4 eV, HSE06 missed the measured gap by 0.3 eV on average, and was up to about 1 eV too narrow in ionic ones.", "The remaining notes are on the crystal's structure and ground state.", "The gap in r²SCAN+rVV10 is typically 20 to 30% too narrow, by our tests.", "With spin–orbit coupling a gap in r²SCAN+rVV10 is usually too narrow, so it needn't be nearer the real one than the gap without."], "caution": "Some of these results are doubtful; see the notes after them.", "values": {"refractive_index_at_long_wavelengths": 2.4, "electronic_permittivity": 5.74, "refractive_index_at_589_nm": 2.57, "birefringence_at_long_wavelengths": 0.002, "birefringence_at_589_nm": 0.003, "abbe_number": null, "onset_of_direct_absorption_at_1_per_μm_eV": 3.28, "onset_above_band_gap_eV": 0.96, "onset_of_direct_absorption_at_10_per_μm_eV": 3.39, "direct_absorption_at_589_nm_per_μm": 0, "efficiency_of_an_ideal_solar_cell_0.5_μm_thick_by_direct_absorption_percent": 1.7}, "structure": {"cell": {"a": 9.147, "c": 22.417}, "sites": [["Sr", "9d", 0.5, 0, 0.5], ["Ca", "3a", 0, 0, 0], ["Ca", "3b", 0, 0, 0.5], ["Ca", "9e", 0.5, 0, 0], ["Te", "6c", 0, 0, 0.2543], ["Te", "18h", 0.1638, 0.8362, 0.5862]], "relaxed_in": "r²SCAN+rVV10", "starting_structure": "a calculated one from the Alexandria database"}, "ground_state": {"method": "r²SCAN+rVV10", "program": "dft", "energy_above_hull_meV_per_atom": 9, "magnetic_order": "none"}, "notes_on_the_results": {"notes": ["Every transition is moved up by 0.39 eV, which makes the least direct gap 2.32 eV, as in HSE06. That is also its band gap.", "The transition across r²SCAN+rVV10's least direct gap, at Γ, is forbidden or nearly so: its Kane energy 2|p|²/m is under 0.01 eV. The first transition at that point whose mean Kane energy is 1 eV or more lies 0.96 eV higher.", "Direct absorption that is under 1 per μm, but can still matter in a thick piece, begins at the least direct gap of 2.32 eV.", "Up to 9 eV, the mean ε₂, smoothed, has a peak of 9.9 at 5.8 eV.", "The mean index rises by 0.1588 from 656 to 486 nm, for an Abbe number of 9.9, which doesn't count, since the crystal absorbs at or near those wavelengths.", "Sunlight (AM1.5G) offers 8.6 mA/cm² above the band gap of 2.32 eV, of which a film 500 nm thick on a mirror, with no reflection at its front, absorbs 0.9. With only the radiative loss of a perfect absorber with that gap, a film's efficiency would be 1.7%.", "Spin–orbit coupling, which is left out, narrows the least direct gap by 0.30 eV, and may move the onsets by as much. The absorption at 589 nm could then be much stronger."]}, "run_times": {"this_property": ["HSE06 single point (16 atoms, 16 k-points): 17 s on 16 vCPUs (AMD EPYC).", "r²SCAN+rVV10 single point with independent-particle optics, 2 runs (16 atoms, 3×3×3 k-mesh): 49 s (1 k-point for the optics, 72 empty bands) and 16 min (133 empty bands) on 4 vCPUs (AMD EPYC).", "Together these used 71 vCPU-minutes."]}}